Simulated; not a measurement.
{"formula": "AgRuVO6", "space_group": "C2/c", "property": "Mössbauer parameters", "of": {"nucleus": "99Ru"}, "method": {"name": "r²SCAN", "program": "dft", "known_error": "In our tests its isomer shifts missed 11 measured ones by 0.06 mm/s on average, of a range of 1.9."}, "notes": ["The parameters are for atoms at rest. Velocities are for the γ ray of 89.4 keV. The coupling is eQVzz, for the excited level's tabulated quadrupole moment Q of +231 mb (Stone, IAEA, INDC(NDS)-0833, 2021).", "The hyperfine field rests on the calculated magnetic order, leaves out its orbital and dipolar parts, which can be as large, and isn't given as a value. In our tests on two oxides, with parallel spins, it was 0.9 and 2.9 times the measured one.", "The isomer shift is against Ru metal, from the density at the nucleus by a straight line that is fitted to the measured shifts of 11 sites. Four of those are complex ions, which we calculated in salts of our own choice. We haven't compared this nucleus's calculated couplings with measured ones.", "The gradients are those of the magnetic state, whose order, uneven filling of the orbitals or slight distortion can give a site a gradient or an asymmetry that the structure's symmetry forbids.", "The gradient at Ru depends on how its open d shell is filled, which spin–orbit coupling, left out here, can change. In our tests on four salts of Fe with nearly degenerate d orbitals, the splittings were mostly 1.6 to 3 times too large.", "The remaining notes are on the crystal's structure and ground state.", "r²SCAN can choose the wrong magnetic order, or give one to a crystal that really has none."], "caution": "The crystal's structure or ground state is in some doubt; see the notes after the results.", "structure": {"cell": {"a": 4.97, "b": 8.825, "c": 9.364, "beta": 91.01}, "sites": [["Ag", "4a", 0, 0, 0], ["Ru", "4e", 0, 0.3541, 0.25], ["V", "4e", 0, 0.684, 0.25], ["O", "8f", 0.1407, 0.4776, 0.8596], ["O", "8f", 0.1828, 0.17, 0.8645], ["O", "8f", 0.1987, 0.2073, 0.3591]], "relaxed_in": "r²SCAN", "starting_structure": "a calculated one from the Alexandria database"}, "values": {"sites": {"Ru": {"isomer_shift_mm_per_s": 0.09, "quadrupole_coupling_mm_per_s": 0.07, "Vzz_1e21_V_per_m2": 0.91, "asymmetry": 0.8, "Vzz_axis": "towards a neighbouring O", "contact_hyperfine_field_T": null}}}, "ground_state": {"method": "r²SCAN", "program": "dft", "energy_above_hull_meV_per_atom": 66, "magnetic_order": "antiferromagnetic", "kind_of_order_is_decided_in_this_method": false}, "notes_on_the_results": {"notes": ["At Ru the calculation gives a contact hyperfine field of size 39.5 T.", "By Löwdin's projections, Ru's d orbitals hold 5.96 electrons, and dxy + dx²−y² − (dxz + dyz)/2 − dz² is −0.01, with z along the axis of Vzz. These counts move charge from anions to cations, so they compare only between sites with like neighbours, and to about 0.03 electron. A positive imbalance makes Vzz more positive, but uneven p orbitals, which aren't counted, often outweigh it.", "The remaining notes are on the crystal's structure and ground state.", "The crystal's relaxation began in space group P-31c with 18 atoms in the primitive cell, and didn't keep that symmetry.", "The magnetic order is undecided, since the states that were compared may fill their orbitals differently.", "Against the structure on which the magnetic orders were first compared, the lowest one's relaxation strains the crystal by up to 1.6% and shifts atoms by up to 0.20 Å.", "Without a U, the gap in r²SCAN of a compound with moments on an open d shell can be several times too narrow.", "The ground state leaves out spin–orbit coupling, which is strong on Ru, and can change or remove the moments, and with them the order and any gap."]}, "run_times": {"this_property": ["r²SCAN single point with electric field gradients, 2 runs (36 atoms, spin-polarised): 2.2 min (144 k-points) and 2.7 min (270 k-points) on 16 vCPUs (AMD EPYC).", "r²SCAN single point (36 atoms, 300 k-points, spin-polarised): 4.5 min on 16 vCPUs (AMD EPYC).", "Together these used 2.5 vCPU-hours."]}}